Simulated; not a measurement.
{"formula": "Cs3ScSb2Te6", "space_group": "C2/m", "property": "orbital make-up of the electronic states", "method": {"name": "r²SCAN+rVV10, with Löwdin's projections of the states", "program": "our DFT code", "known_error": "In our tests on 61 crystals, our DFT code and VASP agreed within 0.05 eV on a centre and 1 point on a share nine times in ten, but another choice of orbitals often changes a share by 10 to 60% of itself, and typically moves a centre by 0.1 eV, or by 0.3 for an early metal's d and 0.7 for a metal's p."}, "notes": ["Our DFT code projects the states on free atoms' orbitals, made orthogonal by Löwdin's method, and our own script averages over energy, so counts and shares are approximate.", "A shell's centre is the mean energy of the middle 80% of its filled states, over all its element's atoms, and its marks are the means around their 10% and 90% points. Its count includes its share of the bonds, so a formally empty shell has one too.", "Energies are from the valence-band top, and states are counted down to −17 eV. A shell may have gaps between its marks, so its centre is a mean and needn't be a level. Weight in a distant band can pull a mark far out, and the centre too.", "The shares of the highest filled and the lowest empty state are means over any states that are degenerate with them. Those within 0.3 eV can differ, since a flatter band nearby can outweigh that state.", "The rest of the states lies in shells that aren't named, such as most elements' outer s, or in no orbital, as between the atoms. Most metals' empty p shells aren't projected on, so their neighbours' counts and shares take in part of that weight.", "The empty d shell of Cs isn't projected on, so the other atoms' shares take in part of that weight.", "The d shell of Sc is wide enough to take in part of the neighbours' states, so its weight in the filled states can be too high.", "These states are calculated without spin–orbit coupling, which would split Cs 5p, Sb 5p and Te 5p.", "The remaining notes are on the crystal's structure and ground state.", "The gap in r²SCAN+rVV10 is typically 20 to 30% too narrow, by our tests.", "With spin–orbit coupling a gap in r²SCAN+rVV10 is usually too narrow, so it needn't be nearer the real one than the gap without."], "values": {"filled_shells": {"Cs 5p": {"electrons_per_atom": 6.0, "centre_eV": -9.12, "lower_mark_eV": -9.6, "upper_mark_eV": -8.9}, "Sc 3d": {"electrons_per_atom": 1.6, "centre_eV": -1.75, "lower_mark_eV": null, "upper_mark_eV": -0.7}, "Sb 5s": {"electrons_per_atom": 2.0, "centre_eV": -8.38, "lower_mark_eV": -11.8, "upper_mark_eV": -1.2}, "Sb 5p": {"electrons_per_atom": 2.6, "centre_eV": null, "lower_mark_eV": null, "upper_mark_eV": -2.0}, "Te 5s": {"electrons_per_atom": 1.8, "centre_eV": -10.48, "lower_mark_eV": -11.6, "upper_mark_eV": -7.9}, "Te 5p": {"electrons_per_atom": 4.7, "centre_eV": -1.85, "lower_mark_eV": -4.1, "upper_mark_eV": -0.6}}, "shares_within_0.3_eV_of_the_valence_band_top_percent": {"Te 5p": 78, "Sb 5s": 14, "Sc 3d": 3, "Sb 5p": 1, "the rest": 4}, "shares_within_0.3_eV_of_the_conduction_band_bottom_percent": {"Sc 3d": 41, "Sb 5p": 34, "Te 5p": 12, "Te 5s": 3, "the rest": 10}, "shares_of_the_highest_filled_state_percent": {"Te 5p": 81, "Sb 5s": 15, "the rest": 4}, "shares_of_the_lowest_empty_state_percent": {"Sb 5p": 56, "Te 5p": 21, "Te 5s": 12, "the rest": 12}}, "structure": {"cell": {"a": 7.71, "b": 13.347, "c": 9.178, "beta": 106.24}, "sites": [["Cs", "2a", 0, 0, 0], ["Cs", "4g", 0, 0.3288, 0], ["Sc", "2d", 0, 0.5, 0.5], ["Sb", "4h", 0, 0.1662, 0.5], ["Te", "4i", 0.2403, 0, 0.6872], ["Te", "8j", 0.2226, 0.3389, 0.6852]], "relaxed_in": "r²SCAN+rVV10", "starting_structure": "a calculated one from the Alexandria database"}, "ground_state": {"method": "r²SCAN+rVV10", "program": "our DFT code", "energy_above_hull_meV_per_atom": 11, "magnetic_order": "none"}, "notes_on_the_results": {"notes": ["Part of Sb 5p lies far down, among the s bands, which pull its lower mark down to −8.8 eV, and can pull its centre too, which comes out at −3.60 eV, so neither is given as a value.", "Part of Sc 3d lies far down, among the s bands, which pull its lower mark down to −6.4 eV, so that isn't given as a value.", "The highest energy at which Cs 5p holds most of the states is −8.75 eV, with no empty range between that and the next filled states."]}, "run_times": {"this_property": ["Our DFT code, r²SCAN+rVV10 single point with density of states (12 atoms, 48 k-points, 567-point k-mesh for the density of states): 34 s on 16 vCPUs (AMD EPYC)."]}}